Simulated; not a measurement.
{"formula": "GaSb", "space_group": "F-43m", "property": "a dopant's or impurity's charge states, levels and formation energy", "of": {"defect": "Al on Ga's site"}, "series": ["Guests on Ga's site in GaSb (F-43m)", "Al on Ga's site in different crystals"], "results": {"r²SCAN+rVV10": {"method": {"name": "r²SCAN+rVV10 supercell at one k-point, searched from several starting structures in PBEsol, corrected for its size, and set against HSE06's band edges, with the energies of the states that are stable or nearly so from a larger supercell of 128 atoms at four k-points", "program": "VASP 6.6.1 for the supercells and the alignment of the band edges, and our DFT code for the host's permittivities, gap in HSE06 and competing phases, with our own scripts for the search, the relaxations and the size correction", "known_error": "As it's run here, against 16 measured levels of s and p elements on a site (12 in Si or Ge), this method was 0.09 eV off on average, or 7% of the gap (34% at worst), where guessing mid-gap is 31% off. That passed our mark. It gave no value for 2 more. The tests of the method as it's run here weren't blind: the calculation, and our rules for which values count, were refined after results on those cases had been seen, though nothing was fitted to them. Formation energies were checked only for 8 interstitial 3d metals in Si, and were 0.43 eV (16%) from measured ones on average, and mostly too low.", "formation_energies": "They are VASP's, all lowered by 0.02 eV, which is our DFT code's difference from it on single points at a charge of 0, each with its own elements. That is because VASP's PAW files here are lighter."}, "values": {"host_band_gap_in_HSE06_eV": 0.88, "stable_charges": [0], "transition_levels": [], "formation_energy_with_fermi_level_at_valence_band_top_eV": {"0": 0.03}, "formation_energy_with_fermi_level_in_mid_gap_eV": 0.03, "growth_for_these_energies": {"favours_the_defect": "most", "chemical_potentials_from_elements_at_0_K_eV": {"Al": -0.06, "Ga": 0.0}, "in_equilibrium_with": ["solid AlSb from the Materials Project"]}}, "bader_charges": {"method": "Bader's partition of r²SCAN+rVV10's density in our DFT code, on VASP's structures and spins, in units of e. They are usually much smaller than formal charges.", "by_the_cell's_charge": {"0": {"guest": 1.84, "atom_that_it_replaces": 0.37, "nearest_neighbours": [{"element": "Sb", "count": 4, "mean_charge": -0.75, "in_the_perfect_crystal": -0.37}]}}}, "second_code": {"method": "Our DFT code repeated the stable states in r²SCAN+rVV10 as single points on VASP's structures and spins, with its own PAW files and its own energies of the elements. It then searched each for a lower electronic state, with the spin free and the atoms held. The structures, the band edges, any change in a larger supercell and any hydrogen-like estimate are taken from the first calculation, so those aren't checked.", "formation_energy_from_the_elements_in_mid_gap": {"VASP_eV": -0.01, "dft_eV": -0.03}, "search_by_charge": {"0": "It found no state more than 0.05 eV lower."}}}, "HSE06": {"method": {"name": "HSE06 supercell at one k-point, with the atoms relaxed from where r²SCAN+rVV10 left them after a search in PBEsol, and corrected for its size, with r²SCAN+rVV10's changes of energy in a larger supercell of 128 atoms at four k-points", "program": "Our DFT code, after the semilocal runs in VASP 6.6.1, with our own scripts for the search, the relaxations and the size correction", "known_error": "As it's run here, against 18 measured levels of s and p elements on a site (13 in Si or Ge), this method was 0.08 eV off on average, or 9% of the gap (36% at worst), and mostly too high, where guessing mid-gap is 32% off. That passed our mark. The tests of the method as it's run here weren't blind: the calculation, and our rules for which values count, were refined after results on those cases had been seen, though nothing was fitted to them."}, "values": {"host_band_gap_eV": 0.88, "stable_charges": [0], "transition_levels": []}}, "DD-RSH-CAM": {"method": {"name": "DD-RSH-CAM supercell at one k-point, with the atoms relaxed from where r²SCAN+rVV10 left them after a search in PBEsol, and corrected for its size, with r²SCAN+rVV10's changes of energy in a larger supercell of 128 atoms at four k-points", "program": "Our DFT code, after the semilocal runs in VASP 6.6.1, with our own scripts for the search, the relaxations and the size correction", "known_error": "As it's run here, against 16 measured levels of s and p elements on a site (13 in Si or Ge), this method was 0.10 eV off on average, or 10% of the gap (42% at worst), and mostly too high, where guessing mid-gap is 31% off. That passed our mark. It gave no value for 2 more. The tests of the method as it's run here weren't blind: the calculation, and our rules for which values count, were refined after results on those cases had been seen, though nothing was fitted to them."}, "values": {"host_band_gap_eV": 1.01, "stable_charges": [0], "transition_levels": []}}}, "agreement": "The functionals r²SCAN+rVV10, HSE06 and DD-RSH-CAM agree that this defect stays neutral, with no donor or acceptor level. These results aren't independent: the hybrids start from r²SCAN+rVV10's structures and spins, or from each other's, and try no other charge, and r²SCAN+rVV10 takes HSE06's band edges.", "formation_energy_from_the_elements_in_mid_gap": {"about": "The guest comes from its element at 0 K, and any atom that it replaces returns to its own, so no compound limits their chemical potentials. The Fermi level is in the middle of HSE06's gap, and each method has its own lowest charge there. The elements have r²SCAN's structures and magnetic orders in each method, but for weak moments and moves worth under 0.05 eV, and any change that r²SCAN found in a larger supercell is added in each. Unless it's noted otherwise, the r²SCAN and rev-vdW-DF2 values are VASP's, shifted by our DFT code's difference from it on single points in r²SCAN. The HSE06 value comes from the same code and supercells as its levels, with no dispersion forces. The rev-vdW-DF2 value comes from single points in VASP on r²SCAN's structures and spins, at each charge within 0.5 eV of the lowest in r²SCAN. HSE06's and rev-vdW-DF2's formation energies haven't been checked against measurements.", "r²SCAN+rVV10": {"program": "VASP, shifted towards our DFT code", "charge": 0, "energy_eV": -0.03}, "HSE06": {"program": "our DFT code", "charge": 0, "energy_eV": -0.05, "by_charge_with_fermi_level_at_valence_band_top_eV": {"0": -0.05}}, "rev-vdW-DF2": {"program": "VASP, shifted towards our DFT code", "charge": 0, "energy_eV": -0.06}, "agreement": {"on_the_sign": "too near zero to tell", "spread_eV": 0.03}}, "explaining_quantities": {"about": "These are for the first supercell, and the charges that came out stable, except those whose energy is only an estimate. Each functional relaxes from the last one's structure, and stops once it's predicted to gain under 8 meV more (16 in r²SCAN, after its first step), so distances may be a few hundredths of an Å off its own minimum, or still the last one's. One k-point can split bonds that should be equal, by as much as 6% for a soft centre in a narrow gap, and so a splitting of that size doesn't show a real distortion. A guest's move off its site may be false too. Orbitals are Kohn–Sham ones at the supercell's one k-point, which misses the band edges, and count from that functional's own valence-band top with no correction for the cell's charge, so they aren't transition levels. The nearest atoms needn't all be bonded.", "host_band_edges_on_r²SCAN+rVV10's_structure_with_the_mean_potentials_aligned": {"r²SCAN+rVV10": {"valence_band_top_eV": 0.0, "conduction_band_bottom_eV": 0.5}, "HSE06": {"valence_band_top_eV": -0.2, "conduction_band_bottom_eV": 0.67}}, "host_static_permittivity_in_r²SCAN_principal_values": [16.3, 16.3, 16.3], "r²SCAN+rVV10": {"moments_and_shares": "within VASP's atomic spheres", "nearest_atoms_of_the_replaced_atom_Å": {"Sb": [2.64, 2.64, 2.64, 2.64]}, "by_charge": {"0": {"no_atom_moved_in_this_functional": true, "nearest_atoms_Å": {"Sb": [2.65, 2.65, 2.65, 2.66]}, "guest_off_its_site_Å": 0.01, "largest_move_of_a_host_atom_Å": 0.02, "the_cell's_moment_μB": 0, "highest_filled_orbital": {"eV": -0.15, "percent_on_the_guest": 0}, "lowest_empty_orbital": {"eV": 1.2, "percent_on_the_guest": 0}}}}, "HSE06": {"moments_and_shares": "Hirshfeld's and Voronoi's, in our DFT code", "nearest_atoms_of_the_replaced_atom_Å": {"Sb": [2.64, 2.64, 2.64, 2.64]}, "by_charge": {"0": {"no_atom_moved_in_this_functional": true, "nearest_atoms_Å": {"Sb": [2.65, 2.65, 2.65, 2.66]}, "guest_off_its_site_Å": 0.01, "largest_move_of_a_host_atom_Å": 0.02, "the_cell's_moment_μB": 0, "highest_filled_orbital": {"eV": -0.21, "percent_on_the_guest": 1}, "lowest_empty_orbital": {"eV": 1.61, "percent_on_the_guest": 1}}}}, "DD-RSH-CAM": {"moments_and_shares": "Hirshfeld's and Voronoi's, in our DFT code", "nearest_atoms_of_the_replaced_atom_Å": {"Sb": [2.64, 2.64, 2.64, 2.64]}, "by_charge": {"0": {"nearest_atoms_Å": {"Sb": [2.64, 2.64, 2.64, 2.64]}, "guest_off_its_site_Å": 0.01, "largest_move_of_a_host_atom_Å": 0.01, "the_cell's_moment_μB": 0, "highest_filled_orbital": {"eV": -0.19, "percent_on_the_guest": 1}, "lowest_empty_orbital": {"eV": 1.61, "percent_on_the_guest": 2}}}}}, "structure": {"host": {"relaxed_in": "r²SCAN+rVV10", "relaxed_by": "our DFT code", "cell": {"a": 6.105}, "sites": [["Ga", "4a", 0, 0, 0], ["Sb", "4c", 0.25, 0.25, 0.25]], "starting_structure": "a calculated one from the Materials Project"}, "defect_in_r²SCAN+rVV10": {"supercell_vectors_Å": [[9.157, 0.0, -9.157], [0.0, 9.157, -9.157], [9.157, 9.157, 0.0]], "the_16_nearest_atoms_from_the_guest_by_charge_Å": {"0": [["Sb", -1.53, 1.54, -1.53], ["Sb", 1.53, 1.54, 1.53], ["Sb", 1.54, -1.52, -1.53], ["Sb", -1.53, -1.52, 1.54], ["Ga", -3.05, -3.04, 0.0], ["Ga", 0.01, -3.04, -3.05], ["Ga", 3.06, -3.04, 0.01], ["Ga", 0.0, -3.04, 3.06], ["Ga", -3.05, 0.01, -3.05], ["Ga", 3.05, 0.02, 3.06], ["Ga", -3.05, 0.02, 3.06], ["Ga", 3.06, 0.02, -3.05], ["Ga", 0.0, 3.07, -3.05], ["Ga", -3.05, 3.07, 0.0], ["Ga", 3.05, 3.07, 0.0], ["Ga", 0.0, 3.07, 3.05]]}}}, "notes": {"on all the methods": ["Charges from +2 to −2 were calculated, in a supercell of 54 atoms whose images lie 12.9 Å apart. There, at one mean-value k-point, away from Γ, VASP relaxed 19 defect structures with PBEsol, and then, with r²SCAN+rVV10, the best at each charge that the defect held. A relaxation stops, often at its first step in the second functional, once it is predicted to gain under 4 meV more in the first or 8 meV in the second (16 after its first step), and that gain is counted. One that runs out of steps may have up to 50 meV left. The size correction (after Kumagai and Oba) uses a static permittivity of 16.3. Across a direct gap of only 0.53 eV that permittivity may be too large, and so the correction too small. Of the structures in PBEsol, 4 began from random distortions, at a charge of 0. Where PBEsol left other forms near the best there, the lowest few were relaxed in r²SCAN+rVV10 too. That stage found no clearly lower state that is counted.", "An electron that might trap itself beside it wasn't sought.", "Only the nearest neighbours are listed, so longer bonds may be left out.", "Every value leaves out spin–orbit coupling, which in r²SCAN+rVV10 narrows the host's gap by 0.22 eV (42%).", "The host was relaxed with its symmetry kept. On a coarser k-mesh that both codes took, VASP's gap with the supercell's PAW files differs from our DFT code's in HSE06 by +0.007 eV (+0.8%), and in DD-RSH-CAM by +0.060 eV (+5.9%). The conduction-band bottom is set by our DFT code's gap, so depths below it from VASP's cells would change by as much against VASP's own.", "DD-RSH-CAM's share of exact exchange comes from the electronic permittivity in r²SCAN, and wasn't made self-consistent. Fitted to the screening in the random-phase approximation on r²SCAN's bands, its inverse range is 1.16 Å⁻¹.", "The search can still miss a lower structure. In 91 settled defects of a random sample, twelve further random starting structures at each charge that they held lowered the least energy at some Fermi level by over 0.1 eV in 11, in r²SCAN's first supercell. The median of those falls was 0.4 eV (17% of the gap), and the largest 1.9 eV. Counting unstable charges too, 27 of 424 states fell by over 0.1 eV. This record's values include no such further random structures.", "To scale any error here, 0.1 eV is 11% of this crystal's gap in HSE06. The tests and other runs of ours that the methods' notes cite mostly used earlier builds of the programs."], "on r²SCAN+rVV10": ["Aligned by the mean electrostatic potential, HSE06's valence-band top lies 0.20 eV below r²SCAN+rVV10's, and its conduction-band bottom 0.18 eV above r²SCAN+rVV10's, whose gap is 0.50 eV with the supercell's settings. Unless it is said below, a deep level stays put while those edges move, so its depth changes by that edge's shift.", "With r²SCAN+rVV10, VASP also relaxed the states that are stable or nearly so in a larger supercell, of 128 atoms whose images lie 17.3 Å apart, and corrected them likewise. That changed their energies by 0.00 eV at 0. In that cell they and the perfect crystal were last relaxed with four k-points in place of one, which by itself changed their energies by up to 0.01 eV. The results include those changes, while the structures are the first cell's. Any other charge takes the change of the nearest one that was repeated. Counting from the valence-band top, the first cell alone gave no level in the gap.", "The defect is neutral at every Fermi level, with no level in the gap.", "At a charge of 0, it has 4 Sb at 2.65 Å, where Ga had 4 Sb at 2.64 Å.", "The chemical potentials rest on energies at 0 K in r²SCAN+rVV10, by our DFT code, of the elements, the host and any competing phases, each relaxed within its symmetry and searched for lower magnetic states in small cells. Those phases were picked from lists of known and predicted crystals by earlier calculations and learned potentials' estimates, so one may have been missed. Unmeasured cells that seem to be only the host with a little of the guest weren't counted.", "The formation energy depends only on the difference between the two chemical potentials, and other pairs may give the same."], "on HSE06": ["Our DFT code then relaxed the perfect cell and one of the defect's structures in HSE06, on the same lattice but without dispersion forces. The perfect cell's atoms hardly moved. The valence-band top is the perfect cell's highest level, moved by HSE06's step from its k-point to the true top, and the gap of 0.9 eV is HSE06's by our DFT code.", "At each structure's end our DFT code searched for a lower electronic state, with the net spin free. The atoms were held in that search, so it can miss a state that is lower only once they have moved. For the states that count it found none more than 0.03 eV lower.", "With r²SCAN+rVV10, VASP also relaxed the states that are stable or nearly so in a larger supercell, of 128 atoms whose images lie 17.3 Å apart, and corrected them likewise. That changed their energies by 0.00 eV at 0. In that cell they and the perfect crystal were last relaxed with four k-points in place of one, which by itself changed their energies by up to 0.01 eV. HSE06 wasn't run in that cell, and its energies at those charges are given the same changes. Any other charge takes the change of the nearest one that was repeated.", "The defect is neutral at every Fermi level, with no level found in the gap. No positive state was found to be stable in the gap. No negative state was found to be stable in the gap.", "Counting from the valence-band top, the study from r²SCAN+rVV10's energies, in the same gap, has no level in the gap.", "At a charge of 0, it has 4 Sb at 2.65 Å, where Ga had 4 Sb at 2.64 Å.", "The defect's own relaxation in HSE06 gained 0.00 eV at 0."], "on DD-RSH-CAM": ["Our DFT code then relaxed the perfect cell and one of the defect's structures in DD-RSH-CAM, on the same lattice but without dispersion forces. The perfect cell's atoms hardly moved. The valence-band top is the perfect cell's highest level, moved by DD-RSH-CAM's step from its k-point to the true top, and the gap of 1.0 eV is DD-RSH-CAM's by our DFT code. DD-RSH-CAM's share of exact exchange falls from 100% at short range to 7% at long range, which is the inverse of the crystal's electronic permittivity, and is half way between at 0.4 Å.", "At each structure's end our DFT code searched for a lower electronic state, with the net spin free. The atoms were held in that search, so it can miss a state that is lower only once they have moved. For the states that count it found none more than 0.03 eV lower.", "With r²SCAN+rVV10, VASP also relaxed the states that are stable or nearly so in a larger supercell, of 128 atoms whose images lie 17.3 Å apart, and corrected them likewise. That changed their energies by 0.00 eV at 0. In that cell they and the perfect crystal were last relaxed with four k-points in place of one, which by itself changed their energies by up to 0.01 eV. DD-RSH-CAM wasn't run in that cell, and its energies at those charges are given the same changes. Any other charge takes the change of the nearest one that was repeated.", "The defect is neutral at every Fermi level, with no level found in the gap. No positive state was found to be stable in the gap. No negative state was found to be stable in the gap.", "Counting from the valence-band top, the study from r²SCAN+rVV10's energies, in HSE06's gap of 0.9 eV, has no level in the gap.", "At a charge of 0, it has 4 Sb at 2.64 Å, where Ga had 4 Sb at 2.64 Å.", "The defect's own relaxation in DD-RSH-CAM gained 0.00 eV at 0."]}, "run_times": ["HSE06 single point, with a search for lower states, in our DFT code (54 atoms): 175 s on 8 vCPUs (AMD EPYC).", "HSE06 relaxation, with a search for lower states, in our DFT code, 2 runs (54 atoms): 77 to 204 s each on 8 vCPUs (AMD EPYC).", "HSE06 band edges of the host in our DFT code (2 atoms): 7 s on 16 vCPUs (AMD EPYC).", "DD-RSH-CAM single point, with a search for lower states, in our DFT code (54 atoms): 216 s on 8 vCPUs (AMD EPYC).", "DD-RSH-CAM relaxation, with a search for lower states, in our DFT code, 2 runs (54 atoms): 134 to 277 s each on 8 vCPUs (AMD EPYC).", "DD-RSH-CAM band edges of the host in our DFT code (2 atoms): 6 s on 16 vCPUs (AMD EPYC).", "HSE06 single point of a reference in our DFT code, 2 runs (1 to 4 atoms): 11 to 23 s each on 8 vCPUs (AMD EPYC).", "r²SCAN+rVV10 single point, with a search for lower states, in our DFT code, 2 runs (54 atoms): 44 to 45 s each on 8 vCPUs (AMD EPYC).", "r²SCAN+rVV10 single point of a reference in our DFT code, 2 runs (1 to 4 atoms): 4 to 6 s each on 8 vCPUs (AMD EPYC)."]}